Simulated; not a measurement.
{"formula": "TiI2Cl", "space_group": "Amm2", "property": "magnetic ground state among collinear orders", "method": {"name": "r²SCAN+U+rVV10 (U = 1.4 eV on Ti)", "program": "dft", "known_error": "On oxides and halides with a U in our tests, it told rightly whether a magnet has a net moment or is an antiferromagnet in 158 of 184, missed measured ordered moments by 0.3 μB on average, and gave an order to 10 of 11 that really have none. Its competing phases and elements may have used any of our builds. Put on one zero, their energies agreed within 0.13 meV per atom in nine of ten, but about one magnetic run in fifty ended in another state."}, "notes": ["The moments are spins alone, and a site's is that within a sphere whose radius is about 0.4 of its atom's shortest bond.", "The values with spin–orbit coupling rest on a further run, with no atom moved and the spins started along c. All the others leave it out.", "In our tests on five chlorides and bromides, the gap in r²SCAN with a U was up to 1.5 eV too narrow.", "A U can give moments to a compound with one d electron that really has none, as it does the metal SrVO₃, and VO₂, whose ions really pair."], "caution": "Some of these results are doubtful; see the notes after them.", "values": {"magnetic_order": "antiferromagnetic", "kind_of_order_is_decided_in_this_method": true, "net_moment_μB_per_formula_unit": 0.0, "site_moments_μB": {"Ti": [0.8, -0.8]}, "with_spin_orbit": {"sizes_of_spin_moments_μB": {"Ti": 0.8}}, "without_it_on_the_same_k_points": {"sizes_of_spin_moments_μB": {"Ti": 0.8}}, "list_of_orders": [{"order": "the ground state's order (spins opposed in all of the Ti–Ti pairs at 3.07 Å, all at 3.30 Å and 1/4 at 6.99 Å)", "energy_meV_per_magnetic_atom": -231}, {"order": "spins opposed in all of the Ti–Ti pairs at 3.07 Å, all at 3.30 Å and all at 6.99 Å", "energy_meV_per_magnetic_atom": -231}, {"order": "spins opposed in all of the Ti–Ti pairs at 3.07 Å, all at 3.30 Å and none at 6.99 Å", "energy_meV_per_magnetic_atom": -231}, {"order": "spins opposed in all of the Ti–Ti pairs at 3.07 Å, none at 3.30 Å and all at 6.99 Å", "energy_meV_per_magnetic_atom": -189}, {"order": "parallel spins", "energy_meV_per_magnetic_atom": 0}]}, "structure": {"cell": {"a": 6.371, "b": 12.047, "c": 7.105}, "sites": [["Ti", "4c", 0.2591, 0, 0], ["I", "2a", 0, 0, 0.3219], ["I", "2b", 0.5, 0, 0.669], ["I", "4d", 0, 0.1657, 0.8504], ["Cl", "4e", 0.5, 0.1376, 0.1322]], "relaxed_in": "r²SCAN+U+rVV10 (U = 1.4 eV on Ti)", "starting_structure": "a calculated one from the Open Quantum Materials Database"}, "ground_state": {"method": "r²SCAN+U+rVV10", "program": "dft", "energy_above_hull_meV_per_atom": 36}, "notes_on_the_results": {"notes": ["By their coarse meshes of k-points, the list's energies can be several meV off.", "In a separate calculation of its elastic constants at 0 K, a strain lowered the structure's energy, so it came out mechanically unstable. These values are for it undistorted.", "Spins are opposed in all of the Ti–Ti pairs at 3.07 Å and in all at 3.30 Å.", "This is the lowest state found from 23 collinear starts. The list's distances and energies, per Ti, are from rougher runs with fewer k-points, on one structure close to the final one. With the two compared states relaxed and with the full k-points, this state lies 54 meV per Ti below parallel spins. The list leaves out further states, from +3.3 up. In the list, the state at 0 is a metal.", "Parallel spins gain 216 meV per Ti over the state without moments, to which they first led, when they are relaxed from the opposed order's symmetrised structure and larger moments. That shifts atoms by up to 0.15 Å, and the gain includes any tilts or other moves that come with it. The comparison of the orders is with that state.", "The electrons with a U may settle in several states, and this is the lowest that a search found in this cell. A run that starts from free atoms' orbitals, with high parallel spins, ends instead in a metal. That lies 19 meV per atom above the lowest state that a search of the orbitals finds, with both on a starting guess that a learned potential had relaxed and DFT hadn't."]}}